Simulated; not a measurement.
{"formula": "Ba3Mg4In4", "space_group": "Immm", "property": "orbital make-up of the electronic states", "method": {"name": "r²SCAN, with Löwdin's projections of the states", "program": "our DFT code", "known_error": "In our tests on 61 crystals, our DFT code and VASP agreed within 0.05 eV on a centre and 1 point on a share nine times in ten, but another choice of orbitals often changes a share by 10 to 60% of itself, and typically moves a centre by 0.1 eV, or by 0.3 for an early metal's d and 0.7 for a metal's p."}, "notes": ["Our DFT code projects the states on free atoms' orbitals, made orthogonal by Löwdin's method, and our own script averages over energy, so counts and shares are approximate.", "A shell's centre is the mean energy of the middle 80% of its filled states, over all its element's atoms, and its marks are the means around their 10% and 90% points. Its count includes its share of the bonds, so a formally empty shell has one too.", "Energies are from the Fermi level, and states are counted down to −17 eV. A shell may have gaps between its marks, so its centre is a mean and needn't be a level. Weight in a distant band can pull a mark far out, and the centre too.", "Densities of states are of both spins, and are converged to about 5%, except beside narrow peaks and in dips. Those at the Fermi level are averaged over about 0.1 eV, so beside a steep edge they take in its tail.", "The rest of the states lies in shells that aren't named, such as most elements' outer s, or in no orbital, as between the atoms. Most metals' empty p shells aren't projected on, so their neighbours' counts and shares take in part of that weight.", "The empty d shell of Ba is projected on for the shares, and not for the counts.", "The d shell of Ba is wide enough to take in part of the neighbours' states, so its weight at the Fermi level can be too high.", "These states are calculated without spin–orbit coupling, which would split Ba 5p and In 5p."], "caution": "The crystal's structure or ground state is in some doubt; see the notes after the results.", "values": {"filled_shells": {"Ba 5p": {"electrons_per_atom": 6.0, "centre_eV": -13.77, "lower_mark_eV": -14.0, "upper_mark_eV": -13.6}, "In 5s": {"electrons_per_atom": 1.6, "centre_eV": -5.2, "lower_mark_eV": -6.3, "upper_mark_eV": -2.6}, "In 5p": {"electrons_per_atom": 3.3, "centre_eV": -1.25, "lower_mark_eV": -3.8, "upper_mark_eV": -0.2}}, "states_at_the_fermi_level_per_eV_per_atom": 0.5, "mean_states_per_eV_per_atom_in_ranges_from_the_fermi_level": {"−1.5 to 0 eV": 0.67, "−0.3 to 0 eV": 0.73, "0 to 0.3 eV": 0.42, "0 to 1.5 eV": 0.38}, "shares_at_the_fermi_level_percent": {"In 5p": 61, "Ba 5d": 29, "In 5s": 1, "the rest": 8}, "states_at_the_fermi_level_per_eV_per_atom_of_its_element": {"Ba 5d": 0.53, "In 5s": 0.018, "In 5p": 0.85}}, "structure": {"cell": {"a": 5.074, "b": 8.151, "c": 16.967}, "sites": [["Ba", "2a", 0, 0, 0], ["Ba", "4j", 0.5, 0, 0.3705], ["Mg", "8l", 0, 0.3108, 0.3288], ["In", "4h", 0, 0.1813, 0.5], ["In", "4i", 0, 0, 0.2171]], "relaxed_in": "r²SCAN", "starting_structure": "a calculated one from the Alexandria database"}, "ground_state": {"method": "r²SCAN", "program": "our DFT code", "energy_above_hull_meV_per_atom": 36, "magnetic_order": "antiferromagnetic"}, "notes_on_the_results": {"notes": ["Within 1.5 eV of the Fermi level the density of states, per eV and atom and averaged over about 0.1 eV, is highest (0.99) at −0.35 eV. It stays above half of that from −0.97 to +0.03 eV. Within 1.5 eV of the Fermi level it is lowest (0.19) at +0.95 eV.", "The remaining notes are on the crystal's structure and ground state.", "Only some starts reach its moments, and DFT often gives such a metal moments that the real one lacks, so this one's may not be real."]}, "run_times": {"this_property": ["Our DFT code, r²SCAN single point with density of states, 2 runs (22 atoms, 100 k-points, 648-point k-mesh for the density of states, spin-polarised): 3.0 to 3.1 min each on 16 vCPUs (AMD EPYC).", "Of these, the runs added for the analysis of the shells (methods run: r²SCAN) used 47 vCPU-minutes.", "Of these, the runs added for the analysis of the Fermi level (methods run: r²SCAN) used 50 vCPU-minutes.", "A calculation may also rest on runs that weren't added for it."]}}